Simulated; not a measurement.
{"formula": "PbSe", "space_group": "Fm-3m", "property": "point defect", "of": {"defect": "Se vacancy"}, "method": {"name": "DD-RSH-CAM supercell at one k-point, with the atoms relaxed from where r²SCAN+rVV10 left them after a search in PBEsol, and corrected for its size, with r²SCAN+rVV10's changes of energy in a larger supercell of 128 atoms", "program": "VASP 6.6.1, with our DFT code for the band gap and the permittivities, and pydefect 0.10.1 for the correction", "known_error": "Seven anion vacancies' levels were 0.2 eV from measured ones on average; those tests had no larger supercell and no relaxation in the hybrid."}, "notes": ["Charges from +2 to 0 were calculated, in a supercell of 54 atoms whose images lie 13.0 Å apart. There, at one mean-value k-point, away from Γ, VASP relaxed seven defect structures with PBEsol, and then, with r²SCAN+rVV10, the best at each charge that the defect held. A relaxation stops, often at its first step in the second functional, once it is predicted to gain under 4 meV more in the first or 8 meV in the second, and that gain is counted. One that runs out of steps may have up to 50 meV left. The size correction (after Kumagai and Oba) uses a static permittivity of over 200.", "A shallow level's depth isn't the hybrid's own, since the model takes its mass and permittivity from the study in r²SCAN.", "The remaining notes are on the crystal's structure and ground state.", "Without spin–orbit coupling, the gap in r²SCAN+rVV10 of a compound of Pb, Bi or Po can be far wider than the real one, as it is in PbTe and Bi₂Te₃.", "With spin–orbit coupling a gap in r²SCAN+rVV10 is usually too narrow, so it needn't be nearer the real one than the gap without."], "caution": "Some of these results are doubtful; see the notes after them.", "structure": {"cell": {"a": 6.14}, "sites": [["Pb", "4a", 0, 0, 0], ["Se", "4b", 0.5, 0.5, 0.5]], "relaxed_in": "r²SCAN+rVV10", "starting_structure": "a measured one from the Crystallography Open Database"}, "values": {"host_band_gap_eV": 0.53, "stable_charges": [2, 1, 0], "further_charges_may_be_stable": true, "transition_levels": [{"charges": "+2/+1", "above_valence_band_eV": 0.53, "below_conduction_band_eV": 0.0, "kind": "shallow donor"}, {"charges": "+1/0", "above_valence_band_eV": 0.53, "below_conduction_band_eV": 0.0, "kind": "shallow donor"}]}, "ground_state": {"method": "r²SCAN+rVV10", "program": "our DFT code", "energy_above_hull_meV_per_atom": 0, "magnetic_order": "none"}, "notes_on_the_results": {"notes": ["VASP then relaxed the perfect cell and three of the defect's structures in DD-RSH-CAM, on the same lattice but without dispersion forces. The perfect cell's atoms hardly moved. The valence-band top is the perfect cell's highest level, moved by r²SCAN's step from its k-point to the true top, and the gap of 0.5 eV is DD-RSH-CAM's by our DFT code. Spin–orbit coupling is left out, and may narrow that gap by up to about 1 eV. DD-RSH-CAM's share of exact exchange falls from 100% at short range to 6% at long range, which is the inverse of the crystal's electronic permittivity, and is half way between at 0.4 Å.", "With r²SCAN+rVV10, VASP also relaxed the states that are stable or nearly so in a larger supercell, of 128 atoms whose images lie 17.4 Å apart, and corrected them likewise. That changed their energies by −0.12 eV at +2, +0.09 eV at +1 and +0.28 eV at 0. DD-RSH-CAM wasn't run in that cell, and its energies at those charges are given the same changes.", "As the Fermi level rises through the gap, the defect's charge goes from +2 to +1, then 0. (+2/+1) is shallow: no deeper state of its electron was found, and a hydrogen-like model with a calculated band mass of 0.17 free-electron masses binds it by under 0.01 eV. (+1/0) is shallow: no deeper state of its electron was found, and a hydrogen-like model with a calculated band mass of 0.17 free-electron masses binds it by under 0.01 eV. No negative state was found to be stable in the gap.", "Counting from the valence-band top, the study from r²SCAN+rVV10's energies, in HSE06's gap of 0.7 eV, has (+2/0) at 0.60 eV. That puts (+2/0) 0.12 eV below HSE06's conduction-band bottom.", "At a charge of +2, its 6 nearest Pb (at first 3.07 Å away) move about 0.2 Å outwards.", "The defect's own relaxation in DD-RSH-CAM gained 0.02 eV at +2, 0.02 eV at +1 and 0.02 eV at 0.", "No run was made at a negative charge, since the search stops where PBEsol shows no level of the defect's own for more electrons, so such a state isn't ruled out.", "The remaining notes are on the crystal's structure and ground state.", "An estimate puts this formula's other structure higher. It rests on a stored DFT result in our DFT code's r²SCAN+rVV10."]}, "run_times": {"this_property": ["Our DFT code, r²SCAN DFPT permittivity and Born charges with their ground state (2 atoms, 9×9×9 k-mesh, 9×9×9 k-mesh for the density and further k-points of its own for the field's response): 11 s on 4 vCPUs (AMD EPYC).", "Our DFT code, RPA@r²SCAN dielectric matrix at one q-point with its ground state (2 atoms, 2×2×2 k-mesh, 519 empty bands, 150 eV screening cutoff): 3 s on 4 vCPUs (AMD EPYC).", "Our DFT code, DD-RSH-CAM single point (2 atoms, 6×6×6 k-mesh): 7 s on 16 vCPUs (AMD EPYC).", "Our DFT code, r²SCAN single point, 2 runs (2 atoms): 3 s (6×6×6 k-mesh) and 5 s (9×9×9 k-mesh) on 4 vCPUs.", "Our DFT code, r²SCAN single point with band energies, 3 runs (2 atoms, 7×7×7 k-mesh): from 3 s (bands at 3 k-points) to 5 s (bands at 4 k-points) on 4 vCPUs, summing to 13 s.", "Our DFT code, HSE06 single point (2 atoms, 6×6×6 k-mesh): 5 s on 16 vCPUs (AMD EPYC).", "Our DFT code, r²SCAN DFPT Γ-point phonons, permittivity and Born charges with their ground state (2 atoms, 9×9×9 k-mesh, 9×9×9 k-mesh for the density and further k-points of its own for the field's response): 30 s on 4 vCPUs (Intel Xeon).", "Our DFT code, r²SCAN DFPT Γ-point phonons with their ground state (2 atoms, 14×14×14 k-mesh): 6 s on 16 vCPUs (AMD EPYC).", "pydefect, finite-size charge corrections, 10 runs: 2 to 3 s each on 4 vCPUs, summing to 21 s.", "Its runs, timed or not, include those on the perfect crystal, and the semilocal search for the defect's structures."]}}